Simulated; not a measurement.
{"formula": "CaMoO4", "space_group": "I4_1/a", "property": "barrier to an ion's migration", "of": {"ion": "Ca", "charge": 2, "mechanism": "interstitial", "path": "the easiest"}, "method": {"name": "HSE06 in a supercell, on paths from nudged elastic bands in the learned potential PET-MAD", "program": "The DFT code, with UPET 0.3.1 and ASE 3.30 for the paths", "known_error": "In our tests on 21 barriers of charged defects in insulators, nearly all of them vacancies, HSE06 missed the measured one by 0.16 eV on average and was too low in 17, where r²SCAN missed by 0.13 eV."}, "notes": ["The barrier is the least energy, above the lowest form of one isolated interstitial, at which the hops that were found join into an endless path. The energy to make the interstitial, its binding to other defects, and zero-point motion are left out.", "The potential's own values, the hops' lengths and the size corrections come from structures that the learned potential PET-MAD relaxed and DFT didn't. The potential was trained on r²SCAN, and has no notion of charge.", "Each energy has its own size correction, for the strain between the defect and its periodic copies, which the potential finds in a cell of 192 atoms. By a sum over point charges, the charge's interaction with its copies makes the barrier too high by about 0.6 eV divided by the static permittivity, which wasn't calculated.", "HSE06 samples the supercell's whole zone with one special k-point.", "Fixed settings of the search for hops, unless a run says otherwise: BFGS relaxes the defect's forms to 0.015 eV/Å or for 150 steps, whichever comes first. A band starts with 5 to 9 images between its ends, and has springs of 1 eV/Å² and the improved tangent. FIRE moves it to 0.3 eV/Å or for 25 steps, and then, with its top image climbing and looser limits for the others, to 0.04 eV/Å or for 80 steps. A band that passes a resting place is split there. A top image that hasn't settled is then moved on its own, by BFGS. A hop is given up if its ends relax to other places, if over 0.12 eV/Å is left on its top image, or if an atom jumps over 2.2 Å between images. In a larger cell BFGS relaxes each form and saddle to 0.01 eV/Å or for 110 steps, with a saddle kept from moving along its band. Any band still running 120 minutes into the search is stopped, and so is any relaxation at 180 minutes.", "Fixed settings of DFT's correction of a hop: it takes up to 10 quasi-Newton steps, which start from the potential's force constants and move no atom over 0.2 Å. They end once the next is predicted to change the energy by under 0.02 eV, or 0.06 after the last that is allowed, and that change is added. A saddle whose first forces reach 0.15 eV/Å (rms) is also tested by a step off it, if any step is left. HSE06 takes its own such steps after the semilocal functional's, from that one's geometry and force constants wherever it has settled the cell.", "The remaining notes are on the crystal's structure and ground state.", "In a wide-gap oxide of Ti, V, Nb, Ta, Mo or W, the gap in r²SCAN is typically 0 to 15% below the measured edge of absorption, by our tests."], "caution": "Some of these results are doubtful; see the notes after them.", "values": {"barrier_eV": 0.49, "path_crosses_the_crystal": "along a, or along a like direction in a separate row", "hops_calculated_in_DFT": [{"between": "two like interstitial sites", "atoms_move_by_Å": [2.64, 2.61], "saddle_above_the_lowest_form_eV": 0.49}], "neighbours_of_the_ion_that_moves_farthest": {"at_the_limiting_saddle": "5 O at 2.16 to 2.28 Å and 3 Mo at 2.95 to 3.28 Å", "nearest_other_atom_there": "Ca at 2.94 Å", "nearest_O_there_had_they_not_moved": "1.77 to 2.46 Å", "nearest_O_when_it_is_on_its_lattice_site": "8 at 2.45 Å"}, "size_correction_in_the_barrier_eV": 0.06, "by_the_learned_potential_alone": {"barrier_eV": 0.55, "energies_along_the_limiting_hop_without_size_correction_eV": [0.02, 0.16, 0.4, 0.49, 0.41, 0.18, 0.02], "limiting_hop_bows_by_Å": 0.2}}, "structure": {"origin_choice": 2, "cell": {"a": 5.226, "c": 11.382}, "sites": [["Ca", "4a", 0, 0.25, 0.125], ["Mo", "4b", 0, 0.25, 0.625], ["O", "16f", 0.1505, 0.0075, 0.7098]], "relaxed_in": "r²SCAN", "starting_structure": "a measured one from the Crystallography Open Database"}, "ground_state": {"method": "r²SCAN", "program": "dft", "energy_above_hull_meV_per_atom": 0, "magnetic_order": "none"}, "notes_on_the_results": {"notes": ["The supercell has 96 atoms and repeats every 10.5 Å, with the crystal's lattice held. The interstitial is made by adding Ca²⁺, against a uniform background charge, so no polaron goes with it. The lattice is r²SCAN's, and HSE06's own could give another barrier. The potential has no notion of charge, so its own energies may be those of another charge.", "As the potential relaxes it, without DFT, the interstitial is at (0.50, 0.25, 0.11), with 6 O at 2.16 to 2.29 Å and 3 Mo at 2.91 to 2.95 Å.", "For comparison, r²SCAN by the DFT code puts the limiting saddle 0.57 eV above the same form of the interstitial, with the same correction for the cell's size, where HSE06 has 0.49.", "On the interstitial as r²SCAN had relaxed it, HSE06 found forces of 0.55 eV/Å (rms), and took 1 step, which moved atoms by up to 0.03 Å. On the saddle as r²SCAN had relaxed it, HSE06 found forces of 0.56 eV/Å (rms), and took 1 step, which moved atoms by up to 0.04 Å.", "HSE06's barrier was sought only for the easiest path. In the semilocal functional, the easiest path takes 0.57 eV, and joining hops into one network in all three directions takes 1.96 eV, by a calculation that rests partly on structures which only the potential relaxed.", "In the supercell the potential has 0.49 eV for the saddle that limits its own easiest path, and on the same structures, with no atom moved, a second potential, PET-OMat, has 0.38 eV.", "The search follows a limited number of forms and hops, and can miss a lower path. Of 15 candidate hops, 11 were followed to a saddle, and 6 of those proved to be several hops in a row.", "The remaining notes are on the crystal's structure and ground state.", "Learned potentials relaxed some other structures of this formula and put them higher, and DFT didn't calculate them, so one may still be lower."]}, "run_times": {"this_property": ["HSE06 single point, 6 runs: from 6 s (12 atoms, 3×3×3 k-mesh) to 72 s (97 atoms, 1 k-point, charged cell) on 16 vCPUs (AMD EPYC), summing to 5.0 min.", "r²SCAN single point, 5 runs: from 5 s (12 atoms, 3×3×3 k-mesh) to 36 s (97 atoms, 1 k-point, charged cell) on 4 vCPUs (AMD EPYC), summing to 2.2 min.", "The learned potential PET-MAD, relaxations and nudged elastic bands for an interstitial's hops (97 atoms, at least 11 paths, minima and saddles relaxed again with 193 atoms): 74 min on 16 vCPUs (AMD EPYC).", "The learned potential PET-MAD, finite-difference Hessian to precondition DFT's steps, 2 runs (97 atoms): 3.2 min each on 4 vCPUs (AMD EPYC).", "Together these used 22 vCPU-hours."]}}